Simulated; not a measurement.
{"formula": "CsK2TeCl", "space_group": "Cmcm", "property": "effective masses", "method": {"name": "r²SCAN+rVV10 without spin–orbit coupling or phonons, as the bare bands' conductivity masses, averaged over each edge's carriers at 300 K", "program": "The DFT code and BoltzTraP2 26.3.1", "known_error": "In our tests against HSE06 with spin–orbit coupling, r²SCAN's mean masses were 8% off for the electrons of 12 semiconductors and 13% off for the holes of nine, which were mostly too light."}, "notes": ["A carrier's mass is the harmonic mean over directions.", "The distance to the next band is the least at one k-point, among the states within 0.1 eV of the edge.", "Spin–orbit coupling on its heavy atoms can change the masses markedly.", "Values are capped at 50 mₑ. A heavier mass is only rough, and the interpolation's noise can make it far too light.", "Coordinates of k are in the reciprocal axes of the conventional cell.", "The remaining notes are on the crystal's structure and ground state.", "The gap in r²SCAN+rVV10 is typically 20 to 30% too narrow, by our tests."], "values": {"electron_mass_mₑ": 0.37, "electron_masses_by_direction_mₑ": {"along b": 0.36, "along c": 0.37, "along a": 0.39}, "electron_density_of_states_mass_mₑ": 0.36, "effective_density_of_conduction_states_at_300_K_per_cm3": 5.5e+18, "conduction_bottom_at": "Γ", "distance_to_the_next_conduction_band_eV": 1.14, "hole_mass_mₑ": 1.7, "hole_masses_by_direction_mₑ": {"along a": 0.6, "along c": 19, "along b": "over 50"}, "hole_density_of_states_mass_mₑ": 5.2, "effective_density_of_valence_states_at_300_K_per_cm3": 2.9e+20, "valence_top_at": "zone-boundary point k = (0, 1, 0)", "distance_to_the_next_valence_band_eV": 0.0}, "structure": {"cell": {"a": 5.019, "b": 16.934, "c": 10.118}, "sites": [["Cs", "4c", 0, 0.4422, 0.25], ["K", "8f", 0, 0.1716, 0.0651], ["Te", "4c", 0, 0.7541, 0.25], ["Cl", "4a", 0, 0, 0]], "relaxed_in": "r²SCAN+rVV10", "starting_structure": "a calculated one from the Alexandria database"}, "ground_state": {"method": "r²SCAN+rVV10", "program": "dft", "energy_above_hull_meV_per_atom": 74, "magnetic_order": "none"}, "notes_on_the_results": {"notes": ["The valence band comes within 0.02 eV of its top at Γ too.", "Holes, whose edge lies at the zone-boundary point k = (0, 1, 0): 0.60 mₑ along a, 18.8 along c and 350 along b, with a harmonic mean of 1.73. Their band comes within 0.02 eV of that edge at Γ, where the gap counts as direct. Their density-of-states mass, with all bands and valleys, is 5.17 mₑ. At the edge's own wavevector, the next band lies 0.06 eV lower. Among the states within 0.1 eV of the edge, that vertical distance falls to zero."]}, "run_times": {"this_property": ["r²SCAN+rVV10 single point with band energies, 5 runs (10 atoms, 24 k-points): from 10 s (bands at 107 k-points) to 32 s (bands at 320 k-points) on 16 vCPUs, summing to 89 s.", "r²SCAN+rVV10 single point with band energies (10 atoms, 24 k-points, bands at 29 k-points): 17 s on 4 vCPUs (Intel Xeon).", "BoltzTraP2, band interpolation and Boltzmann transport (10 atoms, 5 bands, 388 irreducible k-points): 12 s on 4 vCPUs (AMD EPYC).", "Together these used 26 vCPU-minutes."]}}